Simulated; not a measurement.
{"formula": "V2WMoC3", "space_group": "Cm", "property": "Bader charges", "method": {"name": "r²SCAN, with Bader's analysis of the density", "program": "our DFT code", "known_error": "In our tests on over 100 crystals, our DFT code's and VASP's mean charges of an element differed by 0.01 e in the median, and by about 0.3 e at most, in perchlorates, where our DFT code's match a calculation with all the electrons."}, "notes": ["Sites are numbered by element in the order of the structure's list, and are given only where an element's atoms differ by 0.05 e or more.", "A Bader charge is not an oxidation state: in a salt it's usually smaller, and in an alloy it also counts how the atoms share the space.", "Our own script averages the atoms' charges, and gives any maximum of the density on a bond between two like atoms of a non-metal or metalloid to those atoms.", "Electrons between the atoms, as in an electride, count as an atom's unless the density has a maximum there.", "The values leave out spin–orbit coupling."], "structure": {"cell": {"a": 9.765, "b": 2.971, "c": 5.154, "beta": 99.07}, "sites": [["V", "2a", 0, 0, 0], ["V", "2a", 0.256, 0, 0.7714], ["W", "2a", 0.5015, 0, 0.5131], ["Mo", "2a", 0.7526, 0, 0.2531], ["C", "2a", 0.3764, 0, 0.1269], ["C", "2a", 0.6272, 0, 0.8828], ["C", "2a", 0.8791, 0, 0.6428]], "relaxed_in": "r²SCAN", "starting_structure": "a calculated one from the Open Quantum Materials Database"}, "values": {"mean_charges_e": {"V": 1.44, "W": 1.07, "Mo": 0.97, "C": -1.64}, "charges_of_unlike_sites_e": {"C1": -1.59, "C2": -1.7, "C3": -1.62}, "mean_basin_volumes_Å3": {"V": 8.3, "W": 14.1, "Mo": 13.4, "C": 9.9}}, "ground_state": {"method": "r²SCAN", "program": "our DFT code", "energy_above_hull_meV_per_atom": 95, "magnetic_order": "none"}, "run_times": {"this_property": ["Our DFT code, r²SCAN single point with Bader charges (7 atoms, 1,250 k-points): 16 s on 16 vCPUs (AMD EPYC)."]}}